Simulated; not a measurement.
{"formula": "VSbSe3", "space_group": "Pnma", "property": "electric field gradients and quadrupole couplings", "method": {"name": "r²SCAN+rVV10", "program": "dft", "known_error": "In our tests on 74 crystals, none a known magnet or with a U, 83 quadrupole couplings lay typically 10% from the measured ones, but small ones can be far off, and in four salts with nearly degenerate d orbitals Fe's Mössbauer splittings were mostly 1.6 to 3 times too large."}, "notes": ["The gradients are for atoms at rest. Vzz is the tensor's principal value of largest size. A coupling is the size of eQVzz/h, for the isotope's tabulated quadrupole moment Q (Stone, IAEA, INDC(NDS)-0833, 2021). A site's number counts its element's sites in the structure's order.", "Spin–orbit coupling is left out, which can move the gradients at and beside Sb. In our tests it moved some heavy elements' by next to nothing, and Bi's in Bi₂Se₃ by over half.", "The gradients are those of the magnetic state, whose order, uneven filling of the orbitals or slight distortion can give a site a gradient or an asymmetry that the structure's symmetry forbids. Where it makes a site's atoms differ, the largest is given. An NQR line leaves out the hyperfine field of that order, which would split it.", "The remaining notes are on the crystal's structure and ground state.", "Without a U, the gap in r²SCAN+rVV10 of a compound with moments on an open d shell can be several times too narrow.", "r²SCAN+rVV10 can choose the wrong magnetic order, or give one to a crystal that really has none."], "structure": {"cell": {"a": 8.82, "b": 3.808, "c": 14.152}, "sites": [["V", "4c", 0.1309, 0.25, 0.0388], ["Sb", "4c", 0.0265, 0.25, 0.6478], ["Se", "4c", 0.0163, 0.25, 0.8838], ["Se", "4c", 0.1773, 0.25, 0.4875], ["Se", "4c", 0.281, 0.25, 0.201]], "relaxed_in": "r²SCAN+rVV10", "starting_structure": "a calculated one from the Alexandria database"}, "values": {"sites": {"V": {"Vzz_1e21_V_per_m2": 1.97, "asymmetry": 0.54, "isotope": "51V", "quadrupole_coupling_size_MHz": 2.48, "highest_NQR_line_MHz": 0.514}, "Sb": {"Vzz_1e21_V_per_m2": -22.2, "asymmetry": 0.25, "Vzz_axis": "at 38° to its shortest bond (to Se)", "isotope": "121Sb", "quadrupole_coupling_size_MHz": 291, "highest_NQR_line_MHz": 86.3}, "Se1": {"Vzz_1e21_V_per_m2": -4.64, "asymmetry": 0.13}, "Se2": {"Vzz_1e21_V_per_m2": 20.6, "asymmetry": 0.21}, "Se3": {"Vzz_1e21_V_per_m2": -24.6, "asymmetry": 0.09}}}, "ground_state": {"method": "r²SCAN+rVV10", "program": "dft", "energy_above_hull_meV_per_atom": 0, "magnetic_order": "ferromagnetic"}, "notes_on_the_results": {"notes": ["By Löwdin's projections, Sb's p orbital along the axis of Vzz holds 0.98 electrons, and the two across it 0.78 each on average. These counts move charge from anions to cations, so they compare only between sites with like neighbours, and to about 0.03 electron. In our tests an imbalance of under 0.2 electron followed the gradient poorly."]}, "run_times": {"this_property": ["r²SCAN+rVV10 single point with electric field gradients (20 atoms, 96 k-points, spin-polarised): 59 s on 16 vCPUs (AMD EPYC).", "r²SCAN+rVV10 single point (20 atoms, 96 k-points, spin-polarised): 1.7 min on 16 vCPUs (AMD EPYC).", "Together these used 43 vCPU-minutes."]}}